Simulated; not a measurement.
{"formula": "AgZn3(CO3)4", "space_group": "C2", "property": "relaxed structure and formation energy", "method": {"name": "r²SCAN", "program": "dft", "known_error": "On oxides and halides in our tests, it missed measured formation enthalpies by 0.07 eV per atom and volumes by 1% on average. Its competing phases and elements may have used any of our builds. Put on one zero, their energies agreed within 0.13 meV per atom in nine of ten, but about one magnetic run in fifty ended in another state."}, "notes": ["A learned potential took the relaxation's first steps, and DFT finished it. No distortion of lower symmetry was looked for, except any that an order of spins or orbitals brings, so the crystal may be unstable against one.", "The hull is built from a list of measured and predicted phases of these elements, in the same method. Most of those were relaxed by a learned potential and then loosely by DFT, which in a few left the potential's cell as it was.", "In our tests the cohesive energies of 22 transition metals missed by 0.4 eV per atom on average, and a compound carries its elements' errors in proportion.", "A label such as Zn1 counts that element's sites, in the structure's order.", "The formation energy is relative to fcc Ag, hcp Zn, graphite and O₂ molecules.", "Our list of phases has no other structure of this formula, so none was compared.", "Its gap is called direct or indirect in the zone of the magnetic cell, which is twice as large as the crystal's primitive cell and folds its bands.", "r²SCAN can choose the wrong magnetic order, or give one to a crystal that really has none."], "caution": "Some of these results are doubtful; see the notes after them.", "structure": {"cell": {"a": 7.544, "b": 9.538, "c": 6.074, "beta": 111.56}, "sites": [["Ag", "2a", 0, 0, 0], ["Zn", "2a", 0, 0.4287, 0], ["Zn", "4c", 0.2295, 0.737, 0.5351], ["C", "2b", 0, 0.0052, 0.5], ["C", "2b", 0, 0.4671, 0.5], ["C", "4c", 0.2295, 0.6998, 0.0417], ["O", "2b", 0, 0.6017, 0.5], ["O", "2b", 0, 0.8721, 0.5], ["O", "4c", 0.0673, 0.3997, 0.3649], ["O", "4c", 0.0803, 0.0729, 0.3785], ["O", "4c", 0.1774, 0.766, 0.1881], ["O", "4c", 0.2035, 0.265, 0.0952], ["O", "4c", 0.2189, 0.5636, 0.0276]], "relaxed_in": "r²SCAN", "before_relaxation": {"source": "a calculated one from the Alexandria database", "space_group": "R32", "cell": {"a": 9.667, "c": 7.939}, "sites": [["Ag", "3a", 0, 0, 0], ["Zn", "9d", 0.5368, 0, 0], ["C", "3b", 0, 0, 0.5], ["C", "9e", 0.4618, 0, 0.5], ["O", "9e", 0.5956, 0, 0.5], ["O", "9e", 0.8659, 0, 0.5], ["O", "18f", 0.0043, 0.2039, 0.1821]]}}, "values": {"formation_energy_eV_per_atom": -1.376, "energy_above_hull_meV_per_atom": 35, "cohesive_energy_eV_per_atom": 4.97, "band_gap_eV": 0.31, "gap_is_direct": false, "least_direct_gap_eV": 0.34, "density_g_per_cm3": 4.45, "volume_Å3_per_atom": 10.16, "magnetic_order": "antiferromagnetic", "kind_of_order_is_decided_in_this_method": false, "net_moment_μB_per_formula_unit": 0.0, "dimensions_of_bonding": 3, "is_polar": true, "nearest_neighbours_Å": {"C–O": 1.27, "Zn–O": 2.02, "Ag–O": 2.26}, "neighbours": {"Ag": "6 O (2 at 2.26, 2 at 2.27 and 2 at 2.64 Å) [2 more O at 2.90 Å]", "Zn1 and Zn2": "6 O at 2.02 to 2.13 Å [ZnO₆ octahedron, angles 75 to 103°]", "C1, C2 and C3": "3 O at 1.27 to 1.30 Å", "O1, O2, O3 and O6": "1 C at 1.27 to 1.28 Å and 2 Zn at 2.10 to 2.13 Å", "O4 and O7": "1 C at 1.29 to 1.30 Å, 1 Zn at 2.05 to 2.06 Å and 1 Ag at 2.26 to 2.27 Å", "O5": "1 C at 1.27 Å, 1 Zn at 2.02 Å (C–O–Zn 132°) and 1 Ag at 2.64 Å"}, "shortest_distances_of_other_pairs_Å": {"Ag–C": 2.87, "Zn–Zn": 3.33, "Ag–Zn": 3.61}, "lowest_mixture_of_other_formulas": [{"formula": "ZnCO3", "space_group": "R-3c", "share_of_atoms": 0.75, "formation_energy_eV_per_atom": -1.574, "structure_is_from": "the Materials Project"}, {"formula": "Ag2CO3", "space_group": "P2_1/m", "share_of_atoms": 0.15, "formation_energy_eV_per_atom": -0.85, "structure_is_from": "the Materials Project"}, {"formula": "CO2", "space_group": "Pa-3", "share_of_atoms": 0.075, "formation_energy_eV_per_atom": -1.365, "structure_is_from": "the Materials Project"}, {"formula": "O2", "space_group": "C2/m", "share_of_atoms": 0.025, "formation_energy_eV_per_atom": -0.028, "structure_is_from": "the Materials Project"}], "energy_above_that_mixture_meV_per_atom": 35}, "notes_on_the_results": {"notes": ["The crystal's relaxation began in space group R32 with 20 atoms in the primitive cell, and didn't keep that symmetry.", "Through its 6 O, Ag shares corners with 6 Zn and 6 C. Through its 6 O, each Zn shares edges with 2 Zn, and corners with 2 Ag and 6 C. Through their 3 O, C1 and C3 each share corners with 2 Ag and 4 Zn. Through its 3 O, C2 shares corners with 6 Zn.", "The magnetic order is undecided, since the states that were compared may fill their orbitals differently.", "Against the structure on which the magnetic orders were first compared, the lowest one's relaxation shifts atoms by up to 0.25 Å.", "The starting structure's symmetry leaves electrons in a partly filled degenerate level, so strains that split it were tried too, and led to this state.", "Without a U, the gap in r²SCAN of a compound with moments on an open d shell can be several times too narrow."]}, "run_times": {"relaxation_and_ground_state": ["The learned potential PET-MAD, first guess at the structure, which DFT may not use (20 atoms): 11 s on 4 vCPUs (AMD EPYC).", "r²SCAN single point, 3 runs (20 atoms): from 16 s (100 k-points, spin-polarised, light settings) to 21 s (54 k-points, spin-polarised) on 4 vCPUs (AMD EPYC), summing to 55 s.", "r²SCAN single point, 21 runs (spin-polarised): from 11 s (20 atoms, 180 k-points, light settings) to 76 s (80 atoms, 64 k-points, light settings) on 16 vCPUs (AMD EPYC), summing to 9.7 min.", "r²SCAN relaxation, 5 runs (spin-polarised): from 21 s (20 atoms, 176 k-points, 5 steps) to 97 s (40 atoms, 60 k-points, 8 steps) on 16 vCPUs (AMD EPYC), summing to 5.2 min.", "r²SCAN single point with band energies, 2 runs (40 atoms, 108 k-points, spin-polarised): 72 s (bands at 41 k-points) and 2.1 min (bands at 104 k-points) on 16 vCPUs (AMD EPYC).", "Together these used 4.9 vCPU-hours."]}}